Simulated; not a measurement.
{"reaction": "InEtCl2 → InCl2 + Et", "what": "Loss of Et from dichloro(ethyl)indium as a radical, in the gas", "ligands": {"Et": "ethyl"}, "about": "Each species is calculated as one uncharged molecule in vacuum, in its lowest form found, whatever its form in a real solid, liquid or vapour. Molecules are chosen to fill series, and some have never been made.", "series": ["Loss of Et from MEtCl2 as a radical, in the gas", "Loss of X from InCl2X as a radical, in the gas", "Loss of Et from InEtZ2 as a radical, in the gas"], "method": {"program": "The DFT code, in Gaussian basis sets, with all electrons and scalar relativity (X2C).", "structures": "Shapes, conformers and spins were searched with the learned potential OrbMol-v2. The lowest few of each spin were then relaxed in PBE0-D3(BJ), which also gave the harmonic vibrations. That used x2c-TZVPPall on C and H, and the energies' basis on other atoms.", "energies": "Single points on those structures, each with a search for lower electronic states, in x2c-TZVPPall (quadruple zeta from K on) with added diffuse functions, and with no counterpoise correction. Open shells are unrestricted, and so is a singlet where that lowers it. Each species has the spin that is lowest in ωB97M-V, which is the main method. ωB97M(2) is a double hybrid.", "CCSD(T)": "On restricted Hartree–Fock orbitals, in x2c-TZVPPall, plus MP2's change on going to x2c-QZVPPall with added diffuse functions. Hf to Hg instead have cc-pwCVTZ-PP and cc-pwCVQZ-PP, with core potentials. The valence is correlated, with any shells just under it, and the rest is frozen. It isn't extrapolated to a complete basis.", "thermal_terms": "An ideal gas at 1 bar, of rigid rotors with PBE0-D3(BJ)'s unscaled harmonic vibrations. The entropy of modes under about 100 cm⁻¹ is damped by Grimme's formula. Only one conformer counts, so entropies and free energies of floppy molecules are rough. All the methods share these terms, and the spin–orbit shift.", "charges_and_bond_orders": "Intrinsic charges and spin populations come from the DFT code's own form of intrinsic atomic orbitals, and bond orders are Wiberg–Mayer indices in similar orbitals.", "spin_orbit_coupling": "Its shift is that of self-consistent two-component PBE0, in a triple-zeta basis with spin–orbit core potentials on heavy atoms. A light degenerate radical has its first-order lowering instead, and a free F, Cl or Br atom has its hydride's shift plus that lowering (an atom's from the DFT code's built-in PBE atom)."}, "check_against_measurements": "This reaction counts as unchecked, as the check had too few cases like it. On 36 measured main-group bond enthalpies (nearly all to H, halogens or alkyls, and none of them to Ga or In), ωB97M-V is off by a mean of 10 kJ/mol (3.1%), and passes the marks that were set beforehand.", "check_of_the_search": "Of 139 random reactions that were searched again, with 2.5 times the effort and other random starts, 0 of 263 species and 2 of 32 saddles came out over 4 kJ/mol lower. The largest fall in a barrier was 41 kJ/mol (13%). The reaction enthalpies moved by a mean of 0.1 kJ/mol (0.04%). That leaves out 1 whose repeat hadn't ended.", "products_less_reactants": {"enthalpy_at_298_K_kJ_per_mol": {"ωB97M-V": 245.8, "PBE0-D3(BJ)": 232.0, "r²SCAN-D4": 216.1, "ωB97M(2)": 249.6, "CCSD(T)": 247.1}, "agreement": "The 5 values agree on its sign. They span 34 kJ/mol, or 14% of ωB97M-V's.", "its_parts_kJ_per_mol": {"ωB97M-V electronic energy": 258.3, "spin–orbit shift": 0.2, "PBE0-D3(BJ) zero-point energy": -15.2, "heating to 298 K": 2.5}, "PBE0-D3(BJ)_entropy_at_298_K_J_per_mol_K": 177, "ωB97M-V_Gibbs_energy_at_1_bar_kJ_per_mol": {"298 K": 193, "500 K": 155, "700 K": 118}, "D3(BJ)_dispersion's_part_of_PBE0's_value_kJ_per_mol": 8.1}, "the_broken_bond_in_PBE0-D3(BJ)": {"ligand": "Et", "distances_Å": {"In–C": 2.145}, "bond_order": 0.86, "relaxed_force_constant_N_per_m": 188, "ligand's_intrinsic_charge_e": -0.2, "ligand's_Bader_charge_e": -0.23, "electronic_energy_to_part_the_unrelaxed_fragments_kJ_per_mol": 274, "their_relaxation_afterwards_kJ_per_mol": {"the rest": -2, "the ligand": -28}}, "ceilings_on_the_rate": {"method": "A rough ceiling, as no path was searched: the equilibrium constant, times the rate at which the two products would rejoin if every collision of hard spheres 5 Å across did so, and at most kT/h. A barrier to rejoining, a change of spin or the need to line up makes the real rate lower, perhaps by powers of ten. It's the forward rate alone, in the high-pressure limit, so a small molecule at a reactor's pressure can be far slower, and a surface far faster. The rates aren't checked against measurements, and an error of 10 kJ/mol changes one 8-fold at 300 °C. The methods share their entropies, whose error can be tenfold too, and isn't in the spread.", "200 °C": {"log10_of_the_rate_per_s": {"ωB97M-V": -7.8, "PBE0-D3(BJ)": -6.3, "r²SCAN-D4": -4.5, "ωB97M(2)": -8.2, "CCSD(T)": -8.0}, "spread_across_methods_in_powers_of_ten": 3.7, "in_ωB97M-V": {"set_by": "the products' parting", "ΔH_kJ_per_mol": 245, "log10_of_the_prefactor_of_exp(−ΔH/RT)_per_s": 19.2}}, "300 °C": {"log10_of_the_rate_per_s": {"ωB97M-V": -3.1, "PBE0-D3(BJ)": -1.8, "r²SCAN-D4": -0.4, "ωB97M(2)": -3.4, "CCSD(T)": -3.2}, "spread_across_methods_in_powers_of_ten": 3.1, "in_ωB97M-V": {"set_by": "the products' parting", "ΔH_kJ_per_mol": 244, "log10_of_the_prefactor_of_exp(−ΔH/RT)_per_s": 19.2}}, "400 °C": {"log10_of_the_rate_per_s": {"ωB97M-V": 0.3, "PBE0-D3(BJ)": 1.4, "r²SCAN-D4": 2.6, "ωB97M(2)": 0.0, "CCSD(T)": 0.2}, "spread_across_methods_in_powers_of_ten": 2.6, "in_ωB97M-V": {"set_by": "the products' parting", "ΔH_kJ_per_mol": 243, "log10_of_the_prefactor_of_exp(−ΔH/RT)_per_s": 19.1}}}, "species": [{"species": "InEtCl2", "name": "dichloro(ethyl)indium", "formula": "C2H5Cl2In", "spin": "singlet", "starts_relaxed": {"by the learned potential": 24, "by DFT, until clearly higher": 2}, "in_PBE0-D3(BJ)": {"bonds_to_the_centre": [{"ligand": "Et", "count": 1, "distances_Å": {"In–C": 2.145}, "bond_order": 0.86, "relaxed_force_constant_N_per_m": 188, "ligand's_intrinsic_charge_e": -0.2}, {"ligand": "Cl", "count": 2, "distances_Å": {"In–Cl": 2.332}, "bond_order": 0.88, "relaxed_force_constant_N_per_m": 196, "ligand's_intrinsic_charge_e": -0.4}], "angles_degrees": {"C–In–Cl": [122, 127], "Cl–In–Cl": [112]}, "centre's_charge_e": {"intrinsic": 0.98, "Bader": 1.43}, "dipole_moment_D": 4.08, "highest_filled_level_eV": -8.17, "orbital_gap_eV": 6.48, "zero_point_energy_kJ_per_mol": 175.5, "entropy_at_298_K_J_per_mol_K": 390, "strongest_harmonic_infrared_bands_[cm⁻¹,km/mol]": [[349, 35], [362, 82], [1199, 36], [3044, 26], [3137, 15]], "atoms_Å": "In 0.000 0.000 0.000; C 0.456 -2.285 2.016; C -0.516 -1.153 1.733; H 0.516 -2.991 1.187; H 1.468 -1.920 2.200; H 0.145 -2.845 2.902; H -0.575 -0.442 2.559; H -1.531 -1.516 1.556; Cl 1.829 -0.542 -1.341; Cl -1.114 1.882 -0.794"}}, {"species": "InCl2", "name": "indium dichloride", "formula": "Cl2In", "spin": "doublet", "⟨S²⟩_in_ωB97M-V": 0.755, "starts_relaxed": {"by the learned potential": 8, "by DFT, until clearly higher": 3}, "in_PBE0-D3(BJ)": {"bonds_to_the_centre": [{"ligand": "Cl", "count": 2, "distances_Å": {"In–Cl": 2.352}, "bond_order": 0.95, "relaxed_force_constant_N_per_m": 178, "ligand's_intrinsic_charge_e": -0.36}], "angles_degrees": {"Cl–In–Cl": [119]}, "centre's_charge_e": {"intrinsic": 0.72, "Bader": 1.12}, "centre's_intrinsic_spin_population": 0.67, "dipole_moment_D": 2.57, "highest_filled_level_eV": -7.11, "orbital_gap_eV": 2.65, "zero_point_energy_kJ_per_mol": 4.5, "entropy_at_298_K_J_per_mol_K": 312, "strongest_harmonic_infrared_bands_[cm⁻¹,km/mol]": [[320, 19], [349, 82]], "atoms_Å": "In 0.000 0.000 0.000; Cl -2.211 -0.617 0.513; Cl 1.285 -1.389 -1.397"}}, {"species": "Et", "name": "ethyl radical", "formula": "C2H5", "smiles": "[CH2]C", "spin": "doublet", "⟨S²⟩_in_ωB97M-V": 0.753}], "run_times": ["search over shapes, conformers and spins, with the learned potential OrbMol-v2, 3 runs (3 to 10 atoms): 12 to 42 s each on 4 vCPUs (AMD EPYC, Intel Xeon).", "PBE0-D3(BJ) relaxations and vibrations, in the DFT code, 3 runs (3 to 10 atoms): 20 to 228 s each on 4 vCPUs (AMD EPYC).", "single points in four functionals, with PBE0's charges and bond orders, in the DFT code, 3 runs (3 to 10 atoms): 19 to 123 s each on 4 vCPUs (AMD EPYC).", "PBE0 single points without and with spin–orbit coupling, in the DFT code, 3 runs (3 to 10 atoms): 6 to 23 s each on 4 vCPUs (AMD EPYC).", "CCSD(T) in a triple-zeta basis, and MP2 in a quadruple-zeta one, in the DFT code (10 atoms): 55 s on 16 vCPUs (AMD EPYC).", "CCSD(T) in a triple-zeta basis, and MP2 in a quadruple-zeta one, in the DFT code (3 atoms): 14 s on 8 vCPUs (AMD EPYC).", "CCSD(T) in a triple-zeta basis, and MP2 in a quadruple-zeta one, in the DFT code (7 atoms): 9 s on 4 vCPUs (AMD EPYC).", "PBE0-D3(BJ) single points of the two unrelaxed fragments, in the DFT code (3 atoms): 7 s on 4 vCPUs (AMD EPYC)."]}